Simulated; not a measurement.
{"material": "Au₉In₄", "family": "alloyed compounds of solder joints and wire bonds", "design": {"compound": "Au9In4", "pad_additive": "none", "pad_percent": 10, "solder_additive": "none", "solder_percent": 50}, "formula": "Au9In4", "started_from": "a measured structure of the plain compound (Journal of the Less Common Metals, 1975; Crystallography Open Database 1510591)", "space_group_of_that_start": "P-43m", "method": "r²SCAN, at 0 K, with the cell and atoms relaxed and without spin–orbit coupling", "check_against_measurements": {"summary": "For plain compounds the change of volume passed its check against diffraction, where differences between two missed by 1.6 percentage points (root mean square, 106 crystals), or 2.1 for those of Fe and Co (19). So did an additive's effect on it in alloys without Fe or Co, missing by 0.8 in 10 series. The heat was compared with calorimetry on 52 crystals, and on 11 additions, whose effects it missed by 3.7 kJ for each mole of atoms, against a bar of 2.5, and the energy above rivals is unchecked.", "properties": {"change of volume": {"bar": "missed, with an error in an additive's effect of 1.01 percentage points in alloys with Fe or Co, the only ones that missed, against a bar of 1 and 1.7 for predicting no change", "least_change_taken_as_resolved": "2.2 percentage points"}, "heat of reaction": {"bar": "missed, with an error in a change of 11 kJ for each mole of atoms, against a bar of 8 and 27 for predicting no change", "least_change_taken_as_resolved": "11.1 kJ/mol of atoms"}}}, "warnings": "The compound is in the lowest of the ordered structures that were tried, which isn't always the one that is known, and it may form only when hot or under pressure. Most measured compounds of Cu, Ni, Fe and Co give out more heat than is calculated, so a positive heat needn't mean that one doesn't form. The rivals are the elements and a list of binary compounds, calculated in the same way, with no solid solutions or ternary compounds. Phonons aren't tested.", "volume_change_on_forming_from_the_solid_elements_percent": -6.54, "heat_of_formation_kJ_per_mole_of_atoms": -14.49, "energy_above_its_rivals_kJ_per_mole_of_atoms": 2.23, "rivals_lowest_mixture_by_shares_of_the_atoms": {"Au3In2": 0.077, "Au7In3": 0.923}, "largest_move_of_an_atom_on_relaxing_angstrom": 0.32, "largest_strain_of_the_cells_shape_percent": 0.0, "passes_the_test_of_stability": true, "test_of_stability": "On relaxing, no atom moves by over 0.6 Å and the cell's shape strains by at most 12%. The crystal also lies at most 5 kJ for each mole of atoms above its rivals, or, if the compound without additives already lies above its own rivals, at most 5 kJ more than that.", "volume_cubic_angstrom_per_atom": 18.902, "density_g_per_cm3": 15.083, "structure_before_relaxing": {"cell_angstrom": [[9.843, 0.0, 0.0], [0.0, 9.843, 0.0], [0.0, 0.0, 9.843]], "symbols": ["Au", "Au", "Au", "Au", "Au", "Au", "Au", "Au", "Au", "Au", "Au", "Au", "Au", "Au", "Au", "Au", "Au", "Au", "Au", "Au", "Au", "Au", "Au", "Au", "Au", "Au", "Au", "Au", "Au", "Au", "Au", "Au", "Au", "Au", "Au", "Au", "In", "In", "In", "In", "In", "In", "In", "In", "In", "In", "In", "In", "In", "In", "In", "In"], "fractional_positions": [[0.101, 0.101, 0.101], [0.101, 0.899, 0.899], [0.899, 0.899, 0.101], [0.899, 0.101, 0.899], [0.335, 0.335, 0.335], [0.335, 0.665, 0.665], [0.665, 0.665, 0.335], [0.665, 0.335, 0.665], [0.824, 0.824, 0.824], [0.824, 0.176, 0.176], [0.176, 0.176, 0.824], [0.176, 0.824, 0.176], [0.361, 0.0, 0.0], [0.0, 0.639, 0.0], [0.639, 0.0, 0.0], [0.0, 0.361, 0.0], [0.0, 0.0, 0.639], [0.0, 0.0, 0.361], [0.134, 0.5, 0.5], [0.5, 0.866, 0.5], [0.866, 0.5, 0.5], [0.5, 0.134, 0.5], [0.5, 0.5, 0.866], [0.5, 0.5, 0.134], [0.186, 0.186, 0.538], [0.186, 0.814, 0.462], [0.814, 0.814, 0.538], [0.814, 0.186, 0.462], [0.538, 0.186, 0.186], [0.462, 0.186, 0.814], [0.538, 0.814, 0.814], [0.462, 0.814, 0.186], [0.186, 0.538, 0.186], [0.814, 0.462, 0.186], [0.814, 0.538, 0.814], [0.186, 0.462, 0.814], [0.613, 0.613, 0.613], [0.613, 0.387, 0.387], [0.387, 0.387, 0.613], [0.387, 0.613, 0.387], [0.307, 0.307, 0.046], [0.307, 0.693, 0.954], [0.693, 0.693, 0.046], [0.693, 0.307, 0.954], [0.046, 0.307, 0.307], [0.954, 0.307, 0.693], [0.046, 0.693, 0.693], [0.954, 0.693, 0.307], [0.307, 0.046, 0.307], [0.693, 0.954, 0.307], [0.693, 0.046, 0.693], [0.307, 0.954, 0.693]]}, "structure_after_relaxing": {"cell_angstrom": [[9.9428, 0.0, -0.0], [-0.0, 9.9428, -0.0], [-0.0, -0.0, 9.9428]], "symbols": ["Au", "Au", "Au", "Au", "Au", "Au", "Au", "Au", "Au", "Au", "Au", "Au", "Au", "Au", "Au", "Au", "Au", "Au", "Au", "Au", "Au", "Au", "Au", "Au", "Au", "Au", "Au", "Au", "Au", "Au", "Au", "Au", "Au", "Au", "Au", "Au", "In", "In", "In", "In", "In", "In", "In", "In", "In", "In", "In", "In", "In", "In", "In", "In"], "fractional_positions": [[0.10901, 0.10901, 0.10901], [0.10901, 0.89099, 0.89099], [0.89099, 0.89099, 0.10901], [0.89099, 0.10901, 0.89099], [0.34216, 0.34216, 0.34216], [0.34216, 0.65784, 0.65784], [0.65784, 0.65784, 0.34216], [0.65784, 0.34216, 0.65784], [0.81965, 0.81965, 0.81965], [0.81965, 0.18035, 0.18035], [0.18035, 0.18035, 0.81965], [0.18035, 0.81965, 0.18035], [0.35765, 0.0, 0.0], [0.0, 0.64235, 0.0], [0.64235, 0.0, 0.0], [0.0, 0.35765, 0.0], [0.0, 0.0, 0.64235], [0.0, 0.0, 0.35765], [0.13846, 0.5, 0.5], [0.5, 0.86154, 0.5], [0.86154, 0.5, 0.5], [0.5, 0.13846, 0.5], [0.5, 0.5, 0.86154], [0.5, 0.5, 0.13846], [0.18199, 0.18199, 0.52482], [0.18199, 0.81801, 0.47518], [0.81801, 0.81801, 0.52482], [0.81801, 0.18199, 0.47518], [0.52482, 0.18199, 0.18199], [0.47518, 0.18199, 0.81801], [0.52482, 0.81801, 0.81801], [0.47518, 0.81801, 0.18199], [0.18199, 0.52482, 0.18199], [0.81801, 0.47518, 0.18199], [0.81801, 0.52482, 0.81801], [0.18199, 0.47518, 0.81801], [0.63138, 0.63138, 0.63138], [0.63138, 0.36862, 0.36862], [0.36862, 0.36862, 0.63138], [0.36862, 0.63138, 0.36862], [0.30881, 0.30881, 0.03614], [0.30881, 0.69119, 0.96386], [0.69119, 0.69119, 0.03614], [0.69119, 0.30881, 0.96386], [0.03614, 0.30881, 0.30881], [0.96386, 0.30881, 0.69119], [0.03614, 0.69119, 0.69119], [0.96386, 0.69119, 0.30881], [0.30881, 0.03614, 0.30881], [0.69119, 0.96386, 0.30881], [0.69119, 0.03614, 0.69119], [0.30881, 0.96386, 0.69119]]}, "unused_percentage": "Where the design's additive is \"none\", nothing is added, and the percentage beside it has no effect.", "run_times": ["r²SCAN relaxation of the cell, 2 runs (52 atoms): 413 to 599 s each on 16 vCPUs (AMD EPYC).", "r²SCAN bands in the DFT code (52 atoms): 138 s on 16 vCPUs (AMD EPYC)."]}